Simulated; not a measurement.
{"formula": "TiSn2O6", "space_group": "P4_2/mnm", "property": "Seebeck coefficient against doping and temperature", "of": {"carriers": "electrons"}, "method": {"name": "Boltzmann equation at a constant relaxation time, on HSE06's bands with spin–orbit coupling, as our own script fitted them to its levels and r²SCAN's", "program": "The DFT code and BoltzTraP2 26.3.1", "known_error": "In our only tests with gaps over 1 eV in r²SCAN, on three oxides and TiCoSb, whose gaps reach 2.2 eV, it fell short of all 14 measured coefficients, typically by a third. Our checks add no k-points between the lines that a note describes, so a value can occasionally be off by several times what they show, above all where many bands cross near an edge, as in a supercell."}, "notes": ["Each mass is that of one parabolic band with as many electrons and the same conductivity or Seebeck coefficient.", "The values without an axis are for grains of all orientations side by side.", "While one sign of carrier conducts, the coefficient depends on how the relaxation time changes with energy, and not on its length. The second set of values has scattering in proportion to the density of states, which in doped crystals missed measurements by more, nearly always falling short, and sometimes had the wrong sign.", "Doping only moves the Fermi level in the static crystal's bands, which is crude at 10²¹ per cm³. Phonon drag and polarons are left out, and whether the crystal can be so doped or so heated isn't calculated.", "The remaining notes are on the crystal's structure and ground state.", "The gap in r²SCAN is typically 20 to 30% too narrow, by our tests."], "caution": "Some of these results are doubtful; see the notes after them.", "values": {"net_doping_per_cm3": [1e+18, 1e+19, 1e+20, 1e+21], "seebeck_coefficient_microvolt_per_K": {"300 K": [-499, -303, -130, -41], "600 K": [-597, -400, -213, -88], "900 K": [-664, -467, -275, -124]}, "seebeck_coefficient_with_scattering_by_density_of_states_microvolt_per_K": {"300 K": [-448, -254, -87, 4], "600 K": [-536, -338, -152, -11], "900 K": [-589, -391, -198, -36]}, "seebeck_coefficient_by_axis_microvolt_per_K": {"a": {"300 K": [null, null, -126, -37], "600 K": [-591, -394, -206, -85], "900 K": [-659, -461, -270, -124]}, "c": {"300 K": [-501, -305, -132, -43], "600 K": [-601, -404, -217, -89], "900 K": [-668, -470, -278, -124]}}, "conductivity_over_relaxation_time_1e18_per_ohm_m_s": {"300 K": [0.029, 0.29, 2.8, 21], "600 K": [0.027, 0.27, 2.6, 20], "900 K": [0.024, 0.24, 2.3, 19]}, "conductivity_over_relaxation_time_by_axis_1e18_per_ohm_m_s": {"a": {"300 K": [null, null, 1.7, 12], "600 K": [0.016, 0.16, 1.5, 11], "900 K": [0.014, 0.14, 1.3, 10]}, "c": {"300 K": [0.052, 0.52, 5.0, 41], "600 K": [0.049, 0.48, 4.7, 39], "900 K": [0.044, 0.44, 4.3, 35]}}, "fermi_level_above_the_conduction_band_bottom_eV": {"300 K": [-0.08, -0.02, 0.06, 0.28], "600 K": [-0.23, -0.11, 0.03, 0.26], "900 K": [-0.4, -0.22, -0.03, 0.23]}, "conductivity_mass_in_electron_masses": {"300 K": [0.96, 0.96, 1.0, 1.3], "600 K": [1.1, 1.1, 1.1, 1.4], "900 K": [1.2, 1.2, 1.2, 1.5]}, "seebeck_mass_in_electron_masses": {"300 K": [1.0, 1.0, 1.1, 1.4], "600 K": [1.1, 1.1, 1.2, 1.5], "900 K": [1.3, 1.3, 1.3, 1.6]}, "highest_power_factor_over_relaxation_time_1e10_W_per_m_K2_s": {"300 K": null, "600 K": 16, "900 K": 29}, "doping_at_that_power_factor_per_cm3": {"300 K": null, "600 K": 1e+21, "900 K": 1e+21}, "seebeck_coefficient_at_that_power_factor_microvolt_per_K": {"300 K": null, "600 K": -88, "900 K": -124}, "with_a_coefficient_of_at_least_100_microvolt_per_K": {"highest_power_factor_over_relaxation_time_1e10_W_per_m_K2_s": {"600 K": 15}, "doping_at_that_power_factor_per_cm3": {"600 K": 7e+20}, "seebeck_coefficient_at_that_power_factor_microvolt_per_K": {"600 K": -101}}, "gap_of_these_bands_eV": 3.54}, "structure": {"cell": {"a": 4.704, "c": 9.383}, "sites": [["Ti", "2a", 0, 0, 0], ["Sn", "4e", 0, 0, 0.3338], ["O", "4f", 0.2971, 0.2971, 0], ["O", "8j", 0.3089, 0.3089, 0.3395]], "relaxed_in": "r²SCAN", "starting_structure": "a calculated one from the Open Quantum Materials Database"}, "ground_state": {"method": "r²SCAN", "program": "dft", "energy_above_hull_meV_per_atom": 33, "magnetic_order": "none"}, "notes_on_the_results": {"notes": ["The bands are r²SCAN's, corrected by a fit to HSE06's own levels at 36 k-points. Near the edges the fit misses a point that is left out of it by about 5 meV, on average.", "The bands have a gap of 3.54 eV, against a gap of 2.23 eV in r²SCAN with spin–orbit coupling.", "Within 0.3 eV of their bottom, the conduction bands have minima at Γ (one valley).", "The sums count the calculated bands' states within 1.2 eV of the band edges, with BoltzTraP2's limit on the Fermi function's argument (fd._FD_XMAX) set to 60. For the second set, our script finds the mean squared velocity at each energy in bins of 0.005 meV, on up to eight randomly shifted k-meshes.", "BoltzTraP2 interpolated the bands from 239 k-points that symmetry leaves distinct, and misses further points near the edges by about 1 meV. The crystal's lattice planes lie up to 9.4 Å apart, so each k-point near a band edge was put on a line of 12 across the zone, at right angles to those planes. As a check, the sums were repeated with lines of half as many, and with a Fourier series that is smoother from one line to the next, each time with other random shifts. That changes the given tables of Seebeck coefficients and conductivities by 5% or less, with a coefficient's size taken as at least 86 μV/K and at most 500. Any that it changes by over 5%, or doesn't give, is null, as is an axis's coefficient wherever its conductivity is. So is any mass or power factor that rests on one, or itself changes by over 10%, or whose best doping isn't settled.", "The highest power factor is sought among the dopings of 10¹⁷ to 10²¹ per cm³ that give the coefficient the carriers' own sign, and leave the Fermi level within 0.5 eV of the gap. At 600 and 900 K it is still rising at one of those limits. At 600 K its coefficient is under 100 μV/K in size, so the carriers' own conduction of heat would leave a poor thermoelectric."]}, "run_times": {"this_property": ["r²SCAN+SOC single point with band energies, 4 runs (18 atoms, 75 k-points): from 11 s (bands at 6 k-points) to 24 s (bands at 51 k-points) on 16 vCPUs (AMD EPYC), summing to 67 s.", "Gaussian-process model of a hybrid's correction to the bands, 3 runs: 1 to 2 s each on 4 vCPUs (AMD EPYC), summing to 5 s.", "HSE06+SOC single point with band energies, 2 runs (18 atoms, 18 k-points, light settings): 71 s (bands at 12 k-points) and 1.8 min (bands at 18 k-points) on 16 vCPUs (AMD EPYC).", "r²SCAN+SOC single point with band energies, 2 runs (18 atoms, 75 k-points): 22 s (bands at 83 k-points) and 66 s (bands at 82 k-points) on 16 vCPUs (Intel Xeon).", "BoltzTraP2, band interpolation and Boltzmann transport, 3 runs (18 atoms, 16 bands): from 17 s (239 irreducible k-points) to 21 s (165 irreducible k-points) on 4 vCPUs (AMD EPYC), summing to 57 s.", "BoltzTraP2, band interpolation and search for valleys (18 atoms, 16 bands, 80 irreducible k-points): 2 s on 4 vCPUs (AMD EPYC).", "Together these used 93 vCPU-minutes."]}}